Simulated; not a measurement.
{"formula": "Fr2PuCl6", "space_group": "P-3m1", "property": "electric field gradients and quadrupole couplings", "method": {"name": "r²SCAN+U (U = 1 eV on Pu)", "program": "dft", "known_error": "In our tests on 74 crystals, none a known magnet or with a U, 83 quadrupole couplings lay typically 10% from the measured ones, but small ones can be far off, and in four salts with nearly degenerate d orbitals Fe's Mössbauer splittings were mostly 1.6 to 3 times too large."}, "notes": ["The gradients are for atoms at rest. Vzz is the tensor's principal value of largest size. A coupling is the size of eQVzz/h, for the isotope's tabulated quadrupole moment Q (Stone, IAEA, INDC(NDS)-0833, 2021).", "Spin–orbit coupling is left out, which can move the gradients at and beside Pu. In our tests it moved some heavy elements' by next to nothing, and Bi's in Bi₂Se₃ by over half.", "We haven't compared a gradient at Fr with measurement, so the known error doesn't cover it.", "The gradients are those of the magnetic state, whose order, uneven filling of the orbitals or slight distortion can give a site a gradient or an asymmetry that the structure's symmetry forbids. Where it makes a site's atoms differ, the largest is given. An NQR line leaves out the hyperfine field of that order, which would split it.", "The remaining notes are on the crystal's structure and ground state.", "Nearly all the compounds of Fr from which the hull is built are copies of like elements' compounds, so a missing competing phase is likelier than usual.", "r²SCAN+U can choose the wrong magnetic order, or give one to a crystal that really has none."], "caution": "The crystal's structure or ground state is in some doubt; see the notes after the results.", "values": {"sites": {"Fr": {"Vzz_1e21_V_per_m2": 1.92, "asymmetry": 0.0}, "Pu": {"Vzz_1e21_V_per_m2": null}, "Cl": {"Vzz_1e21_V_per_m2": 5.06, "asymmetry": 0.07, "Vzz_axis": "towards a neighbouring Pu", "isotope": "35Cl", "quadrupole_coupling_size_MHz": 9.99, "highest_NQR_line_MHz": 5.0}}}, "structure": {"cell": {"a": 7.555, "c": 6.238}, "sites": [["Fr", "2d", "1/3", "2/3", 0.269], ["Pu", "1a", 0, 0, 0], ["Cl", "6i", 0.1638, 0.8362, 0.7617]], "relaxed_in": "r²SCAN+U (U = 1 eV on Pu)", "starting_structure": "a guess, made by putting other elements into another crystal's structure, with its cell estimated from like compounds, by learned potentials and a fit to DFT's volumes"}, "ground_state": {"method": "r²SCAN+U", "program": "dft", "energy_above_hull_meV_per_atom": 0, "magnetic_order": "ferromagnetic", "kind_of_order_is_decided_in_this_method": false}, "notes_on_the_results": {"notes": ["In 10²¹ V/m², Vzz comes out as −12.1 (asymmetry 0.00) at Pu. That isn't given as a value, since the f shell may be partly filled, and this calculation can't be relied on for which of its orbitals are filled.", "Among the atoms of Cl, Vzz lies along 3 different directions.", "By Löwdin's projections, Cl's p orbital along the axis of Vzz holds 1.76 electrons, and the two across it 1.85 each on average. These counts move charge from anions to cations, so they compare only between sites with like neighbours, and to about 0.03 electron. In our tests an imbalance of under 0.2 electron followed the gradient poorly.", "The remaining notes are on the crystal's structure and ground state.", "The ground state's moments on plutonium are the spins alone, without the orbital moments that spin–orbit coupling brings. The real moments on plutonium, and their order, may be quite different, or they may vanish.", "The magnetic order is undecided, since the lowest states are too close to rank with confidence.", "The electrons with a U may settle in several states, and this is the lowest that a search found in this cell."]}, "run_times": {"this_property": ["r²SCAN+U single point with electric field gradients (9 atoms, 144 k-points, spin-polarised): 1.9 min on 4 vCPUs (Intel Xeon).", "r²SCAN+U single point (9 atoms, 144 k-points, spin-polarised): 69 s on 4 vCPUs (Intel Xeon).", "Together these used 12 vCPU-minutes."]}}